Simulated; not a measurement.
{"formula": "Rb3K3MgBr8", "space_group": "R-3m", "property": "band gap", "method": {"name": "HSE06, without phonons or spin–orbit coupling, but for the values that name the coupling", "program": "dft"}, "notes": ["The change that spin–orbit coupling makes to the gap is from HSE06 made self-consistent with it.", "Coordinates of k are in the reciprocal axes of the conventional cell."], "structure": {"cell": {"a": 9.425, "c": 22.335}, "sites": [["Rb", "9d", 0.5, 0, 0.5], ["K", "9e", 0.5, 0, 0], ["Mg", "3b", 0, 0, 0.5], ["Br", "6c", 0, 0, 0.2547], ["Br", "18h", 0.1359, 0.8641, 0.5715]], "relaxed_in": "r²SCAN+rVV10", "starting_structure": "a calculated one from the Alexandria database"}, "values": {"band_gap_eV": 5.31, "gap_type": "indirect, but nearly direct", "valence_top_at": "zone-boundary point k = (0, 0.5, 1)", "conduction_bottom_at": "Γ", "least_direct_gap_eV": 5.32, "least_direct_gap_at": "Γ", "band_gap_with_spin_orbit_eV": 5.16, "gap_type_with_spin_orbit": "direct", "valence_top_with_spin_orbit_at": "Γ", "least_direct_gap_with_spin_orbit_eV": 5.16}, "ground_state": {"method": "r²SCAN+rVV10", "program": "dft", "energy_above_hull_meV_per_atom": 33, "band_gap_eV": 4.65, "magnetic_order": "none"}, "notes_on_the_results": {"on_the_method": {"known_error": "In our tests on ten ionic halides to which it gave 4 to 6 eV, HSE06 was 1.1 to 2.6 eV narrower than the measured band gap."}}, "run_times": {"this_property": ["HSE06 single point (15 atoms, 2×2×2 k-mesh): 14 s on 16 vCPUs (Intel Xeon).", "r²SCAN+SOC single point with band energies (15 atoms, 16 k-points, with a search for the band edges over many further k-points): 7 s on 16 vCPUs (AMD EPYC).", "HSE06 single point with band energies (15 atoms, 9 k-points, bands at 3 k-points): 13 s on 16 vCPUs (AMD EPYC).", "HSE06+SOC single point with band energies (15 atoms, 9 k-points, bands at 1 k-point): 73 s on 32 vCPUs (Intel Xeon).", "r²SCAN single point, 2 runs (15 atoms): 13 s (4×4×4 k-mesh) and 14 s (16 k-points) on 4 vCPUs (Intel Xeon).", "r²SCAN single point with band energies (15 atoms, 16 k-points, bands at 30 k-points): 11 s on 16 vCPUs (Intel Xeon).", "r²SCAN single point with band energies (15 atoms, 16 k-points, bands at 20 k-points): 24 s on 4 vCPUs (Intel Xeon).", "Together these used 54 vCPU-minutes."]}}